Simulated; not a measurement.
{"formula": "Sc4MgIr2Cu", "space_group": "R-3m", "property": "optical response and colour of a metal", "method": {"name": "r²SCAN", "program": "dft", "known_error": "In our tests on 21 metals, its reflectance near 633 nm missed the measured one by 4 percentage points in the median, but by 19 to 28 in copper, TiN and AuAl₂, and in an earlier test by 38 in VN."}, "notes": ["The spectrum is that of independent particles, without local fields or spin–orbit coupling. The free electrons' damping isn't calculated, but taken as 0.1 eV. The transitions between bands are smeared by 0.1 eV, and their lifetimes, which would smooth peaks and dips, are left out.", "A reflectance is a flat surface's at normal incidence, and the colour is that of its mirror reflection in daylight. They and ε are means over polarisations. The film is free-standing and has that mean ε, and the sunlight is AM1.5G. The sphere is far smaller than the wavelength, and a value for a range is a mean over photon energy. The dip is the lowest clear local minimum from 390 to 750 nm, and its place is only rough.", "The lowest plasmon is taken as the first energy at which ε₁ rises through zero with an ε₂ under 2, or under 5 if that zero is sharp. The strongest peak of energy loss can lie far higher. Over 8 eV ε₁ often grazes zero, so the plasmon can be many eV wide, and another zero could have counted. Its energy hasn't been tested against measurement."], "values": {"unscreened_plasma_energy_of_free_electrons_eV": 3.63, "least_unscreened_plasma_energy_over_polarisations_eV": 3.39, "polarisation_of_plasmon_and_onset": "none, as they are those of the mean ε", "lowest_plasmon_eV": 13.5, "interband_onset_eV": null, "reflectance_percent": {"450 nm": 38, "550 nm": 38, "633 nm": 42, "650 nm": 42}, "permittivity_at_633_nm": {"ε1": 2.3, "ε2": 12}, "dip_in_reflectance": {"wavelength_nm": 470, "reflectance_percent": 37}, "interband_ε2": {"0.5 eV": 55, "0.75 eV": 40, "1 eV": 30, "1.25 eV": 17, "1.5 eV": 11, "2 eV": 12, "3 eV": 11, "5 eV": 9.7}, "colour_CIELAB": {"L*": 69, "a*": 3, "b*": 2, "C*": 3}, "sunlight_absorbed_by_an_opaque_piece_percent": 49, "daylight_through_a_10_nm_film_percent": 38, "width_of_hyperbolic_range_eV": 0.0, "absorption_of_a_small_sphere_in_water_um2_per_um3": {"400 to 700 nm": 16, "700 to 1350 nm": 8.8}, "mean_interband_ε2_from_800_to_2500_nm": 29}, "structure": {"cell": {"a": 4.63, "c": 22.753}, "sites": [["Sc", "6c", 0, 0, 0.129], ["Sc", "6c", 0, 0, 0.3797], ["Mg", "3a", 0, 0, 0], ["Ir", "6c", 0, 0, 0.2519], ["Cu", "3b", 0, 0, 0.5]], "relaxed_in": "r²SCAN", "starting_structure": "a calculated one from the Alexandria database"}, "ground_state": {"method": "r²SCAN", "program": "dft", "energy_above_hull_meV_per_atom": 22, "magnetic_order": "none"}, "notes_on_the_results": {"notes": ["The free electrons' plasma energy is 3.63 eV (3.7 across c and 3.4 along c). The mean ε₁ first rises through zero at 1.61 eV, but with an ε₂ of 12 that is too damped to count as a plasmon. The lowest zero that is sharp, or has little loss, is the plasmon at 13.50 eV.", "Up to 8 eV, the mean ε₂ of the transitions between bands has a local peak of 15 at 4.4 eV. It is already over 1 at 0.3 eV, the lowest energy that is looked at, so no onset is given. A clear window, in which it stays under 1 just above the plasmon, is looked for only where the plasmon lies under 5 eV.", "At 633 nm, depending on the polarisation, it reflects 41% across c and 44% along c, a contrast of 3 points.", "The absorption of a small sphere of it in water has no strong, clear peak between 0.5 and 5 eV, but rises to 55 μm² per μm³ by 5 eV. The sphere's plasmon needs ε₁ near −3.5 and a small ε₂.", "From 4.37 eV to 4.47 eV, ε₁ is negative for one polarisation and positive for another, and that is the widest of several such stretches. But to count as hyperbolic it has to be larger in size than ε₂ in both, and no such range is 0.05 eV wide. Within that stretch it comes nearest at 4.42 eV, where ε is 0.68 + 15i across c and −0.65 + 14i along c."]}, "run_times": {"this_property": ["r²SCAN single point with independent-particle optics (8 atoms, 500 k-points, 127 bands, k·p interpolation between the k-points): 71 s on 4 vCPUs (AMD EPYC)."]}}